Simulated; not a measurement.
{"material": "amorphous Sn₆₁Ga₂₂Zn₁₇ oxide", "family": "amorphous oxide semiconductors", "design": {"base": "Sn", "second": "Ga", "second_percent": 22, "third": "Zn", "third_percent": 17, "fourth": null, "fourth_percent": 0}, "nominal_atomic_percent": {"Ga": 8.09, "O": 63.24, "Sn": 22.43, "Zn": 6.25}, "method": "One cell of this glass, which learned potentials quenched from the melt and DFT then relaxed. One cell's values scatter about the glass's. Springs kept the hot anions from pairing. So fast a quench leaves more disorder than a real glass has, and the composition may really crystallise or unmix. VASP then calculated the cells in r²SCAN+rVV10 at one k-point, without spin. A cell counts as relaxed if no force is over 0.15 eV/Å. A learned potential proposes how the ions follow a strain or a field, and directions in which it slides are pinned. That can leave one cell's modulus a fifth too high. The moduli are Voigt's averages, an upper bound. Neighbours are counted within 1.32 times the cation's usual distance to its three nearest anions, and their means are over the cations. The mean bond length averages each kind of bond's median. The formation energy is from the elements' crystals and molecules, whose runs had their own cutoff and k-meshes, with no correction. The electrons' responses are plain r²SCAN's. ε∞ is from our DFT code, by perturbation theory on a 3×3×3 mesh, with the cells as VASP had relaxed them. The ions' part of κ is VASP's, with Born charges from a finite field at one k-point. The spectrum is VASP's, of independent electrons on a 3×3×3 mesh, with the empty bands raised by HSE06's shift. Tauc's line is fitted where α is 30,000 to 200,000 per cm, and no gap is given where it ends well below the cells' lowest transitions. The index is at 633 nm, from our DFT code's ε∞, with that spectrum's dispersion.", "check_against_measurements": {"summary": "Against measurements on dense films and bulk glasses of oxides and oxynitrides, this method's mean error, and its root-mean-square error in a change, were: density 1% low and 5% (45 cases); Young's modulus 18% low and 21% (29 cases); index 1% high and 3% (34 cases); dielectric constant κ 3% low and 37% (76 cases); Tauc gap 13% low and 23% (31 cases, and 1 with no value). Over amorphous materials of all sorts, they were 1% high and 2% for 50 bond lengths, and 1% high and 13% for 53 coordination numbers. No formation energy or thermal conductivity was compared. Those cases had ε∞ from VASP's finite field at one k-point, so the index and κ with our DFT code's ε∞ haven't been compared with measurements.", "properties": {"density": {"bar": "met", "least_change_taken_as_resolved": "12%"}, "Young's modulus": {"bar": "missed, with an error in a change of 21% (23% among films), against a bar of 11% and 64% for predicting no change", "least_change_taken_as_resolved": "26%"}, "refractive index": {"bar": "missed, with an error in a change of 4.1% among films, against a bar of 3.5% and 19% for predicting no change", "least_change_taken_as_resolved": "7%"}, "dielectric constant κ": {"bar": "missed, with an error in a change of 37% (45% among films), against a bar of 15% and 90% for predicting no change", "least_change_taken_as_resolved": "57%"}, "mean bond length": {"bar": "missed, with an error in a change of 2.7% among films, against a bar of 2% and 22% for predicting no change", "least_change_taken_as_resolved": "4%"}, "mean coordination number": {"bar": "missed, with an error in a change of 13% (15% among films), against a bar of 10% and 69% for predicting no change", "least_change_taken_as_resolved": "17%"}}}, "atoms_in_the_cell": {"Ga": 8, "O": 62, "Sn": 22, "Zn": 6}, "density_g_per_cm3": 6.283, "youngs_modulus_gpa": 121.496, "mean_coordination": 5.417, "mean_bond_length_angstrom": 2.028, "formation_energy_ev_per_atom": -1.779, "static_dielectric_constant": 17.012, "refractive_index": 2.097, "bulk_modulus_gpa": 118.75, "shear_modulus_gpa": 45.693, "electronic_dielectric_constant": 4.196, "hse06_gap_between_levels_at_gamma_ev": 2.522, "failures": [], "structure_from_the_learned_potential": {"cubic_cell_side_angstrom": 10.667, "positions_angstrom": {"Ga": [[4.356, 7.925, 3.852], [7.389, 0.573, 8.301], [7.9, 3.476, 10.34], [9.195, 9.901, 0.832], [10.161, 6.666, 6.224], [8.324, 0.139, 5.568], [4.27, 5.938, 9.383], [4.749, 7.221, 1.265]], "O": [[3.056, 4.635, 5.216], [9.572, 1.647, 2.154], [7.162, 2.69, 1.158], [2.462, 1.872, 6.187], [6.696, 3.856, 4.013], [3.267, 3.764, 8.41], [4.568, 2.475, 10.495], [9.634, 3.138, 9.892], [5.308, 3.851, 6.492], [0.25, 5.137, 5.412], [3.733, 6.257, 7.643], [3.289, 7.039, 2.395], [4.387, 7.668, 10.178], [7.303, 1.236, 4.348], [5.753, 4.861, 9.04], [1.583, 2.31, 10.15], [9.386, 8.195, 0.043], [6.219, 6.057, 1.329], [3.443, 2.752, 2.432], [10.165, 9.043, 8.143], [7.566, 9.895, 7.006], [9.384, 6.258, 7.84], [10.199, 0.37, 5.229], [9.261, 3.206, 4.574], [8.682, 6.48, 4.676], [1.171, 6.878, 7.294], [1.313, 4.428, 1.831], [5.721, 1.449, 7.039], [5.509, 6.359, 4.068], [6.961, 7.442, 9.246], [8.366, 1.638, 6.824], [8.275, 5.236, 10.021], [0.234, 6.566, 2.892], [5.198, 9.484, 4.855], [4.246, 1.321, 4.524], [1.97, 0.03, 2.943], [2.24, 8.871, 8.786], [5.932, 10.524, 9.536], [3.472, 7.269, 5.306], [6.871, 2.311, 9.254], [0.651, 6.044, 10.125], [3.595, 10.453, 0.548], [3.512, 0.826, 8.316], [3.297, 5.298, 0.211], [5.52, 0.866, 2.31], [8.602, 0.397, 9.775], [2.281, 9.756, 6.082], [7.95, 4.19, 7.019], [0.608, 3.734, 7.662], [4.535, 9.21, 7.443], [0.471, 0.937, 7.988], [1.457, 8.151, 0.56], [0.225, 10.57, 0.332], [6.315, 6.702, 6.597], [1.004, 2.685, 3.874], [8.098, 7.409, 2.28], [5.291, 8.635, 2.394], [8.783, 4.594, 2.394], [7.986, 9.325, 4.355], [10.469, 8.334, 5.427], [10.103, 9.636, 2.59], [7.479, 10.287, 1.408]], "Sn": [[4.023, 0.355, 6.285], [1.624, 6.355, 1.345], [2.01, 2.26, 8.099], [4.729, 5.661, 5.84], [10.364, 1.339, 9.817], [4.036, 9.712, 9.446], [5.083, 2.959, 8.484], [10.588, 4.54, 3.504], [6.942, 2.838, 5.858], [7.402, 5.857, 8.079], [2.862, 3.37, 0.653], [6.497, 10.049, 3.227], [2.838, 8.003, 7.044], [6.097, 1.083, 0.434], [8.077, 2.69, 2.976], [0.394, 9.961, 6.688], [7.277, 5.78, 3.309], [9.538, 8.029, 3.624], [0.429, 7.921, 9.461], [0.212, 0.804, 3.352], [7.792, 6.979, 0.301], [2.931, 2.83, 4.428]], "Zn": [[1.851, 9.872, 1.171], [6.263, 8.617, 6.519], [10.308, 4.82, 9.085], [1.814, 5.042, 6.742], [3.676, 0.756, 2.535], [9.759, 3.456, 6.451]]}}, "structure_relaxed_by_dft": {"cubic_cell_side_angstrom": 10.637, "positions_angstrom": {"Ga": [[4.316, 7.913, 3.825], [7.378, 0.562, 8.292], [7.866, 3.475, 10.318], [9.17, 9.868, 0.802], [10.109, 6.631, 6.192], [8.31, 0.142, 5.547], [4.243, 5.902, 9.345], [4.723, 7.166, 1.253]], "O": [[3.044, 4.636, 5.184], [9.545, 1.654, 2.123], [7.13, 2.673, 1.159], [2.446, 1.873, 6.171], [6.663, 3.85, 4.003], [3.254, 3.775, 8.4], [4.554, 2.483, 10.473], [9.602, 3.131, 9.871], [5.27, 3.831, 6.469], [0.274, 5.129, 5.385], [3.712, 6.234, 7.604], [3.26, 7.017, 2.396], [4.363, 7.644, 10.136], [7.28, 1.233, 4.335], [5.739, 4.837, 9.009], [1.588, 2.307, 10.137], [9.369, 8.154, 0.03], [6.202, 6.004, 1.327], [3.459, 2.762, 2.442], [10.129, 9.052, 8.142], [7.566, 9.861, 6.99], [9.352, 6.259, 7.832], [10.18, 0.382, 5.204], [9.236, 3.189, 4.555], [8.651, 6.452, 4.669], [1.153, 6.877, 7.306], [1.296, 4.408, 1.829], [5.719, 1.432, 7.014], [5.491, 6.352, 4.053], [6.921, 7.434, 9.222], [8.368, 1.648, 6.807], [8.251, 5.236, 10.003], [0.214, 6.552, 2.878], [5.178, 9.455, 4.831], [4.257, 1.333, 4.529], [1.977, 0.013, 2.944], [2.236, 8.867, 8.755], [5.926, 10.487, 9.507], [3.44, 7.251, 5.285], [6.856, 2.302, 9.224], [0.652, 6.009, 10.1], [3.63, 10.437, 0.549], [3.522, 0.847, 8.297], [3.299, 5.292, 0.234], [5.515, 0.879, 2.33], [8.595, 0.389, 9.766], [2.277, 9.743, 6.059], [7.921, 4.183, 6.994], [0.601, 3.72, 7.638], [4.534, 9.183, 7.411], [0.471, 0.942, 7.977], [1.462, 8.128, 0.538], [0.254, 10.544, 0.345], [6.292, 6.683, 6.58], [1.006, 2.662, 3.84], [8.058, 7.407, 2.28], [5.275, 8.605, 2.358], [8.755, 4.583, 2.376], [7.962, 9.289, 4.347], [10.445, 8.316, 5.416], [10.064, 9.616, 2.578], [7.45, 10.243, 1.395]], "Sn": [[4.023, 0.347, 6.268], [1.598, 6.341, 1.345], [2.004, 2.265, 8.08], [4.712, 5.649, 5.813], [10.348, 1.345, 9.814], [4.039, 9.674, 9.413], [5.062, 2.936, 8.461], [10.555, 4.52, 3.495], [6.913, 2.829, 5.839], [7.376, 5.843, 8.06], [2.854, 3.368, 0.673], [6.48, 10.003, 3.206], [2.826, 7.986, 7.019], [6.052, 1.075, 0.442], [8.041, 2.678, 2.963], [0.39, 9.944, 6.673], [7.25, 5.762, 3.292], [9.514, 8.009, 3.615], [0.433, 7.877, 9.405], [0.212, 0.794, 3.321], [7.759, 6.972, 0.302], [2.922, 2.825, 4.426]], "Zn": [[1.881, 9.833, 1.166], [6.262, 8.594, 6.471], [10.271, 4.798, 9.054], [1.806, 5.037, 6.73], [3.672, 0.755, 2.545], [9.721, 3.349, 6.46]]}}, "run_times": ["r²SCAN response to a field in our DFT code, 4 runs (98 atoms): 26 to 28 s each on one H100."]}